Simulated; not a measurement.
{"step": "Ru(CO)5* → Ru(CO)4* + CO*", "covered_by": "NH*, 12 in the cell, or 7.5 a nm²", "face": "Ru(0001)", "about": "Part of a network of reactions for the thermal atomic layer deposition of Ru on itself. The slab was cut from the crystal at rev-vdW-DF2's lattice (a = 2.711, c = 4.276 Å), and is 6.4 Å thick, with its lowest 50% of atoms held. In rev-vdW-DF2's tests of this slab with Cl, CO and an adatom, a finer k-mesh than the energies' moved an energy of adsorption by up to 0.01 eV (0.5%), a wider cell (where the site was the same) by 0.01 eV (0.6%), and more held layers by 0.07 eV (3.3%), where the percentages are of those energies' mean size.", "method": "Plane-wave PAW DFT in our DFT code. rev-vdW-DF2 made the structures and vibrations, from starts that learned potentials proposed, and r²SCAN+rVV10, optB88-vdW and RPBE are single points on those structures. optB88-vdW is close kin to rev-vdW-DF2, so their agreement shows little. RPBE has no dispersion, so it binds large fragments too weakly, to the slab and to each other. A star marks what is adsorbed. Energies are electronic, with no zero-point energy unless they say so. PET-MAD ran with D3 dispersion. The slab is Ru100, with its lowest 50 atoms held, in a cell of 1.59 nm² by 25 Å, with a dipole correction. Its k-mesh is 2×2 shifted for structures and 3×3 shifted for energies, which are extrapolated from a Gaussian smearing of 0.2 eV. Each energy had a search for lower electronic states. rev-vdW-DF2's also tested for a magnet, and the other methods have spin only where it found one. In a bond or a structure the slab's atoms are marked (s) and the layer's (l), and z is from the slab's highest atom under the layer alone. Atoms count as bonded within 1.22 times the sum of their covalent radii plus 0.1 Å, and hollows of different stacking aren't told apart. Wavenumbers are with the slab held still, so by the reduced mass the stretch of a bond to one of its atoms is too low, by up to about half where that atom is much the lighter. The layer is held still too, so the stretch of a heavy atom's bond to one of its light atoms can be several times too low. The layer's copies are spectators, and whatever the equation names is added to them. Every structure has that same count, which stay whole on the slab but are arranged anew, and its energy is taken against the layer alone, as its own search arranged it, which needn't be the lowest way. What is added can squeeze the spectators into the rest of a small cell, which can cost more than on a wide face at this coverage. Only a metal atom that is added, bare or in a complex, may bond to spectators, and not if one of its ligands is their like. Any other bond to one counts as another species, and so as another step. Whether such a layer would form, or last at a process's temperature, isn't tested here. Each reactant and product is at its lowest found, in a cell of its own with the whole layer. But Ru(CO)5* was sought by landing the free molecule, so a lower form may lie behind a barrier. A path may pass through such a form, and the values still count from the given one.", "the_layer_alone_in_rev-vdW-DF2": {"copies_by_their_bonds": {"N to 3 Ru": 12}}, "search": "The learned potential PET-MAD began 18 scans and 40 guesses with the bonds half made, tried tops in 80 further arrangements of the spectators, and refined the lowest. Another search began from a low pose of Ru(CO)5* that DFT had relaxed. DFT tried only the lowest few paths, and a lower one may exist. Moves between sites, of the spectators too, are taken to be faster than the step.", "known_errors": ["Against 15 barriers of small molecules on Ru, Rh, Ir and NiAl, derived from measurements (three are those of functionals that match molecular beams, one of them RPBE), the mean absolute error was 0.41 eV (46% of the mean size) in rev-vdW-DF2, 0.50 (55%) in r²SCAN+rVV10, 0.35 (39%) in optB88-vdW and 0.16 (18%) in RPBE. On average rev-vdW-DF2 put the 7 from the gas 0.56 eV (77%) too low, the 5 splittings on the surface 0.29 eV (31%) too low and the 3 recombinations 0.28 eV (22%) too high. In rev-vdW-DF2, 29 differences between them of over 0.2 eV (0.87 on average) were 58% off, and 86% had the right sign. So rev-vdW-DF2 missed our pass mark (0.2 eV and 25%, with differences under 50% off and 85% right in sign). RPBE met it. Trends between faces are barely tested. No measured case had a halogen, a precursor or a large ligand, or was on Mo or a silicide.", "In all 26 whole reactions that were checked against tabulated enthalpies (of metal halides, carbonyls and RuO₄), all four methods put the way from the gaseous precursor to the film too far uphill, by a mean 1.6 to 1.9 eV a molecule (47% to 57% of the mean size). Their spread doesn't show this error, and how it's shared among the steps is unknown.", "That check is of clean faces. Among spectators only two values were checked, water's binding among O on Ru and CO's barrier to burning among O on Rh (with 0.44 of a layer, against the measured 0.5), and the mean absolute error was 0.18 eV (20% of the mean size) in rev-vdW-DF2, 0.33 (37%) in r²SCAN+rVV10, 0.18 (21%) in optB88-vdW and 0.27 (30%) in RPBE. These are too few for a pass.", "A lower arrangement may exist. A fragment that is no step's reactant has seldom had such a start.", "Of 161 random states and tops on covered faces, a search twice as long from another seed found one lower by over 0.1 eV for 29 (18%), by 1.12 eV at most, and only a higher one for 25. It found one for 1 of the 2 that had none.", "In 14 random cases with no spin in the narrower cells, VASP's r²SCAN+rVV10 gave the saddles' heights over their two ends within 0.008 eV of this program's on average (1.0% of their mean size), and 0.04 eV at worst."], "outcome": "The top is a saddle that was converged on DFT's forces, with a negative curvature along its mode. DFT relaxations from its two sides gave the structures before and after it. Those could stop at 0.05 eV/Å, so either may be a shelf and no true minimum.", "top_above_the_reactants_eV": {"covered": {"rev-vdW-DF2": 0.08, "r²SCAN+rVV10": 0.1, "optB88-vdW": 0.04, "RPBE": -0.04, "range": "0.14 eV, of values near zero (0.06 eV without RPBE)"}, "clean": {"rev-vdW-DF2": 0.04, "r²SCAN+rVV10": 0.08, "optB88-vdW": 0.01, "RPBE": -0.08}}, "top_above_the_free_molecule_eV": {"covered": {"rev-vdW-DF2": -4.31, "r²SCAN+rVV10": -4.9, "optB88-vdW": -4.14, "RPBE": -1.67, "range": "3.23 eV, 86% of their mean size (0.76 eV without RPBE)", "signs": "agree"}, "clean": {"rev-vdW-DF2": -4.51, "r²SCAN+rVV10": -5.23, "optB88-vdW": -4.31, "RPBE": -2.24}}, "rise_of_the_top_from_the_clean_face_eV": {"rev-vdW-DF2": 0.2, "r²SCAN+rVV10": 0.34, "optB88-vdW": 0.18, "RPBE": 0.57, "range": "0.39 eV, 121% of their mean size (0.16 eV without RPBE)", "signs": "agree"}, "rates": {"about": "By transition-state theory, at kT/h over the highest in free energy of the top and the two sides, with no tunnelling, diffusion or count of equivalent paths. Where two fragments meet, a constant is per site, and is to be multiplied by both coverages. The adsorbate's atoms vibrate harmonically on a rigid slab, with imaginary modes and those under 50 cm⁻¹ raised to that, which understates the entropy of what is loosely bound. They leave out the layer's own vibrations and the entropy of its arrangements. The products apart have no energy here, so no rise to them is counted.", "°C": [200, 300, 400], "forward": {"rev-vdW-DF2_zero_point_change_to_the_top_eV": -0.01, "rev-vdW-DF2_prefactor_over_the_top_at_300_°C_per_s": "6.5e+12", "log10_rate_constant_per_s": {"rev-vdW-DF2": [12.1, 12.2, 12.3], "r²SCAN+rVV10": [11.8, 12.0, 12.1], "optB88-vdW": [12.4, 12.5, 12.6], "RPBE": [13.0, 13.1, 13.1], "range": [1.2, 1.1, 1.0], "range_without_RPBE": [0.6, 0.5, 0.5]}}, "from_the_gas": {"about": "Of an ideal gas that is trapped at every collision, and then either leaves or takes this step, on 15 sites a nm². It assumes a free way to where the path begins, which may be a ready hole in the layer, so the real chance may be orders of magnitude lower.", "collisions_per_site_and_s_at_10_Pa": [5200.0, 4700.0, 4400.0], "log10_chance_per_collision_if_the_way_in_is_free": {"rev-vdW-DF2": [0.0, 0.0, 0.0], "r²SCAN+rVV10": [0.0, 0.0, 0.0], "optB88-vdW": [0.0, 0.0, 0.0], "RPBE": [0.0, 0.0, 0.0], "range": [0.0, 0.0, 0.0], "range_without_RPBE": [0.0, 0.0, 0.0]}}}, "in_rev-vdW-DF2": {"apart": {"Ru(CO)5*": "Ru to 3 Ru; C to 3 Ru (×2); C to 1 Ru (×2)"}, "along_the_path": {"before": {"eV_against_the_top_on_the_structures_mesh": -0.08, "parting_Ru1–O9_Å": 2.3, "bonded": "Ru to 3 Ru; C to 3 Ru (×2); C to 1 Ru (×2)"}, "top": {"eV_against_the_top_on_the_structures_mesh": 0.0, "parting_Ru1–O9_Å": 2.87, "bonded": "Ru to 3 Ru; C to 3 Ru; C to 1 Ru (×2); C to 2 Ru"}, "after": {"eV_against_the_top_on_the_structures_mesh": -0.05, "parting_Ru1–O9_Å": 3.73, "bonded": "Ru to 3 Ru; C to 3 Ru (×2); C to 1 Ru (×2)"}}, "at_the_top": {"bonds_to_the_slab_Å": {"Ru1–Ru(s)": [2.64, 2.81, 2.82], "C2–Ru(s)": [2.05, 2.07, 2.15], "C4–Ru(s)": [2.08], "C6–Ru(s)": [2.19], "C8–Ru(s)": [2.0, 2.06]}, "own_bonds_Å": {"Ru1–O3": 2.24, "C2–O3": 1.25, "Ru1–C4": 1.97, "C4–O5": 1.2, "Ru1–C6": 1.95, "C6–O7": 1.19, "C8–O9": 1.2, "Ru1–C10": 1.93, "C10–O11": 1.15}, "bader_charge_e": -1.42, "bader_charges_e": {"Ru1": 0.72, "C2": 0.42, "O3": -1.09, "C4": 0.72, "O5": -1.14, "C6": 0.72, "O7": -1.14, "C8": 0.62, "O9": -1.11, "C10": 0.96, "O11": -1.11}, "work_function_eV": {"the_layer_alone": 3.21, "with_it": 4.29}, "wavenumbers_cm-1": "49i 50 54 74 90 111 127 137 184 205 209 264 278 294 352 358 371 388 399 409 416 424 444 452 464 474 506 577 1423 1662 1682 1724 1982", "to_the_nearest_spectators_Å": ["O5–H(l) 2.09", "O7–H(l) 2.20", "C8–N(l) 2.92"], "structure_Å": "Ru1 0.00 0.00 2.20; C2 0.97 -2.26 1.26; O3 0.89 -2.04 2.48; C4 -1.85 -0.68 2.09; O5 -2.65 -0.97 2.93; C6 -0.68 1.83 2.13; O7 -1.08 2.71 2.83; C8 2.91 0.39 1.44; O9 2.81 0.35 2.64; C10 0.02 0.24 4.12; O11 0.01 0.44 5.25; Ru(s) -1.69 -0.61 0.02; Ru(s) -0.43 1.66 -0.03; Ru(s) 0.97 -0.66 -0.16; Ru(s) -0.41 -3.04 -0.07; Ru(s) 2.36 -3.03 -0.04; Ru(s) 2.37 1.73 -0.02; Ru(s) 3.69 -0.57 -0.13; H(l) -4.24 -2.07 2.14; H(l) -0.38 4.68 2.16; N(l) 2.32 3.25 1.29"}}, "notes": ["Where a top lies below the reactants or the products, the barrier is only the rise to the higher of those."], "doubts": ["The barrier to getting through the layer from the gas has no estimate here, and may be what limits this step.", "Some of these results are doubtful; see the notes after them."], "notes_on_the_results": {"doubts": ["Ru(CO)5* has a ligand that touches its Ru only by another atom than the usual C, which is 2.66 Å away.", "Ru(CO)5* has a ligand that touches its Ru only by another atom than the usual C, which is 2.65 Å away.", "In rev-vdW-DF2 1 of 4 starts of Ru(CO)5* didn't stay as they were. The lowest of those became Ru(CO)3* + 2 CO*, 0.38 eV above the given state, which may be short-lived.", "On PET-MAD 14 of 56 starts of Ru(CO)5* broke up, so it may split where it reaches the slab, as most of those starts put it in a ready hole in the layer. Its state is only the lowest that stayed whole.", "Ru(CO)5* on the clean face has a ligand that touches its Ru only by another atom than the usual C, which is 2.73 Å away.", "Ru(CO)5* on the clean face has a ligand that touches its Ru only by another atom than the usual C, which is 2.76 Å away.", "In rev-vdW-DF2 2 of 4 starts of Ru(CO)5* on the clean face didn't stay as they were. The lowest of those became Ru(CO)3* + 2 CO*, 0.07 eV above the given state, which may be short-lived.", "On PET-MAD 85 of 112 starts of Ru(CO)5* on the clean face broke up, so it may split as it lands. Its state is only the lowest that stayed whole."]}, "run_times": ["a search for a fragment's layers with the learned potential PET-MAD (162 atoms): 2,599 s on 16 vCPUs (AMD EPYC).", "anneals by molecular dynamics, and relaxations with a learned potential, and not DFT (124 atoms): 93 s on one shared H100.", "relaxations with a learned potential, and not DFT (124 atoms): 1 s on one shared H100.", "rev-vdW-DF2 relaxation of a slab in our DFT code, 4 runs (124 atoms): 105 to 121 s each on 16 vCPUs (AMD EPYC).", "rev-vdW-DF2 single point on a slab in our DFT code, with a search for lower electronic states, 4 runs (124 to 135 atoms): 83 to 2,776 s each on 16 vCPUs (AMD EPYC, Intel Xeon).", "a search for a fragment's poses with the learned potential PET-MAD (111 atoms): 2,005 s on 16 vCPUs (AMD EPYC).", "a search for a step's saddles with the learned potential PET-MAD, 3 runs (111 to 135 atoms): 1,500 to 1,875 s each on 16 vCPUs (AMD EPYC, Intel Xeon).", "a search for a fragment's poses among spectators with the learned potential PET-MAD (135 atoms): 1,608 s on 16 vCPUs (AMD EPYC).", "rev-vdW-DF2 search for a saddle and its ends in our DFT code, with the learned potential PET-MAD choosing the steps, 2 runs (135 atoms): 1,979 to 4,568 s each on 16 vCPUs (AMD EPYC).", "r²SCAN+rVV10 single point on a slab in our DFT code, with a search for lower electronic states, 2 runs (124 to 135 atoms): 439 to 530 s each on 16 vCPUs (AMD EPYC, Intel Xeon).", "optB88-vdW single point on a slab in our DFT code, with a search for lower electronic states, 2 runs (124 to 135 atoms): 146 to 150 s each on 16 vCPUs (AMD EPYC).", "RPBE single point on a slab in our DFT code, with a search for lower electronic states, 2 runs (124 to 135 atoms): 127 to 214 s each on 16 vCPUs (AMD EPYC, Intel Xeon).", "rev-vdW-DF2 force constants of an adsorbate by finite differences in our DFT code, 2 runs (135 atoms): 1,221 to 1,887 s each on 16 vCPUs (AMD EPYC, Intel Xeon)."]}